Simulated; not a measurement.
{"title": "The resistivity that dilute Y adds to Rh", "method": "Plane-wave PAW DFT in our DFT code, at 570 eV with a Fermi–Dirac smearing of 0.1 eV. In a small cell of 64 sites, r²SCAN relaxed each defect from one or more shaken starts with no symmetry, and the lowest end was searched for lower electronic and magnetic states in each functional but LAK, which is run without spin, and only where r²SCAN finds no moment. A moment that gains under 0.01 eV is dropped. That form, and up to two within 0.2 eV of it, were then relaxed with their symmetry held in a large cell of 216 sites at the crystal's own lattice, which chose between them. The resistivity is that of a lone defect in the infinite metal, to all orders in the large cell's self-consistent potential (on 4×4×4 k-points), and is averaged over its equivalent sites and orientations. One at.% is one defect for each 100 of the crystal's atoms. PBEsol, RPBE and LAK take the same structure, scaled to their own volume of the crystal. It's the cold, dilute limit, with no phonons, clusters or Kondo effect, and with no spin–orbit coupling unless that is named.", "our tests": "In our r²SCAN tests on about ten symmetric defects in six good metals, a denser mesh or a smearing of 0.04 eV changed the resistivity by at most 2%, and a cell of half the size by at most 4% (or 5% for one very weak scatterer). On 28 impurities' places, about twice as many fresh starts of the same kinds found nothing lower by more than about 0.01 eV, but other kinds of start often did. The functionals' spread is no bound on the error. Where H, B, C, N, O, F, P, S, Cl or Ar stands for a host atom, it was also searched from farther off that site. That found a lower form or pair at about one site in five, as their records say. Other guests had that search only in a few roomy hosts. About 600 of the searched sites also had a wider search in VASP, which led to a still lower form or pair at about 4% of them, so some of the rest probably have one too.", "lab check": "This method passed its lab check on elemental metals. The main method differed from the measured residual resistivities of 67 solutes and vacancies, in 12 elemental metals, by 30% on average, where our limit for passing is 35%. The 6 vacancies were off by a factor of 1.6 on average (5 too high), and the 12 solutes in cobalt by a factor of 1.6 on average (11 too low). The worst was a magnetic solute, too low by a factor of 4.9 in r²SCAN, but within a quarter in three other functionals. The main method differed from 6 less certain values, among them Ru's only two, by a factor of 2.3 on average. We found no measurement for Rh, Ir or a compound.", "host": {"formula": "Rh", "structure": "fcc", "space group": "Fm-3m (225)", "a, b and c in r²SCAN, Å": [3.802, 3.802, 3.802]}, "defects": [{"defect": "Y on the Rh site", "the added resistivity in the dilute limit, in µΩ·cm per at.%, as a mean over directions": {"r²SCAN": 3.09, "PBEsol": 3.11, "RPBE": 3.11, "LAK": 3.13}, "the methods' range, as % of their mean": 1, "that resistivity from the small cell, in r²SCAN": {"relaxed": 2.97, "with the host's atoms left on their sites": 2.78}, "the relaxed defect, in r²SCAN": {"nearest atoms' distances from it, Å (and those of their sites in the perfect crystal)": ["12 Rh at 2.76 (2.69)"], "largest move of a host atom, Å": 0.07, "swelling of the crystal at a fixed number of sites, Å³, from the stress": 10.0, "Bader charge, e": 1.59}, "search": {"starts": 1}, "doubts": ["Some of these results are doubtful; see the notes after them."], "notes_on_the_results": {"doubts": ["Its r²SCAN energy of formation is about 0.3 eV lower than in the small cell, and so may not have converged."]}}], "series": ["The resistivity of Y in place of an atom in conductors for wiring", "The resistivity of foreign atoms on the Rh site of Rh"], "structures, in r²SCAN": {"crystal": {"primitive vectors, Å": [[0.0, 1.9011, 1.9011], [1.9011, 0.0, 1.9011], [1.9011, 1.9011, 0.0]], "atoms, Å": ["Rh 0 0 0"], "supercell, in primitive vectors": [[6, 0, 0], [0, 6, 0], [0, 0, 6]]}, "Y on the Rh site": {"place in the crystal, Å": [0.0, 0.0, 0.0], "nearest atoms, from there": ["Y 0 0 0", "Rh 1.952 1.952 0", "Rh -1.952 -1.952 0", "Rh 1.952 0 1.952", "Rh 0 -1.952 1.952", "Rh -1.952 0 -1.952", "Rh 0 1.952 -1.952", "Rh 0 1.952 1.952", "Rh -1.952 0 1.952", "Rh -1.952 1.952 0", "Rh 0 -1.952 -1.952", "Rh 1.952 0 -1.952", "Rh 1.952 -1.952 0", "Rh 0 0 3.786", "Rh 0 3.786 0", "Rh -3.786 0 0", "Rh 3.786 0 0", "Rh 0 -3.786 0", "Rh 0 0 -3.786"]}}, "run_times": ["r²SCAN relaxation of the perfect crystal in our DFT code (1 atoms): 4 s on 8 vCPUs (AMD EPYC).", "r²SCAN relaxations from several starts, without symmetry, in our DFT code (64 atoms): 1,252 s on 16 vCPUs (AMD EPYC).", "r²SCAN search for lower electronic states in our DFT code (64 atoms): 460 s on 16 vCPUs (AMD EPYC).", "PBEsol stresses of the perfect crystal, for its volume, in our DFT code (1 atoms): 6 s on 8 vCPUs (AMD EPYC).", "PBEsol search for lower electronic states in our DFT code (64 atoms): 146 s on 16 vCPUs (AMD EPYC).", "RPBE stresses of the perfect crystal, for its volume, in our DFT code (1 atoms): 6 s on 8 vCPUs (AMD EPYC).", "RPBE search for lower electronic states in our DFT code (64 atoms): 132 s on 16 vCPUs (AMD EPYC).", "r²SCAN relaxation in our DFT code (216 atoms): 286 s on 16 vCPUs (AMD EPYC 9755).", "r²SCAN residual resistivity in our DFT code, 3 runs (64 to 216 atoms): 83 to 1,145 s each on 16 vCPUs (AMD EPYC, Intel Xeon 6975P-C, Intel Xeon Platinum 8259CL).", "PBEsol residual resistivity in our DFT code (216 atoms): 803 s on 16 vCPUs (AMD EPYC 9755).", "RPBE residual resistivity in our DFT code (216 atoms): 331 s on 16 vCPUs (AMD EPYC).", "LAK stresses of the perfect crystal, for its volume, in our DFT code (1 atoms): 7 s on 8 vCPUs (AMD EPYC).", "LAK residual resistivity in our DFT code (216 atoms): 388 s on 16 vCPUs (AMD EPYC).", "r²SCAN single point on the perfect supercell in our DFT code, 2 runs (64 to 216 atoms): 8 to 53 s each on 16 vCPUs (AMD EPYC).", "PBEsol single point on the perfect supercell in our DFT code (216 atoms): 42 s on 16 vCPUs (AMD EPYC).", "RPBE single point on the perfect supercell in our DFT code (216 atoms): 40 s on 16 vCPUs (AMD EPYC).", "r²SCAN stresses of the perfect crystal, for its volume, in our DFT code (1 atoms): 9 s on 8 vCPUs (AMD EPYC)."]}